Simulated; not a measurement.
{"formula": "CuTa2O6", "space_group": "Imm2", "property": "magnetic ground state among collinear orders", "method": {"name": "r²SCAN", "program": "dft", "known_error": "On insulators without a U in our tests, it told rightly whether a magnet has a net moment or is an antiferromagnet in 124 of 135, missed measured ordered moments by 0.4 μB on average, and gave an order to 9 of 22 that really have none. Its competing phases and elements may have used any of our builds. Put on one zero, their energies agreed within 0.13 meV per atom in nine of ten, but about one magnetic run in fifty ended in another state."}, "notes": ["The moments are spins alone, and a site's is that within a sphere whose radius is about 0.4 of its atom's shortest bond.", "A label such as O3 counts that element's sites, in the structure's order.", "The values with spin–orbit coupling rest on a further run, with no atom moved and the spins started along c. All the others leave it out."], "caution": "Some of these results are doubtful; see the notes after them.", "values": {"magnetic_order": "antiferromagnetic", "kind_of_order_is_decided_in_this_method": true, "net_moment_μB_per_formula_unit": 0.0, "site_moments_μB": {"Cu": [0.66, -0.66], "O3": [0.07, -0.07]}, "with_spin_orbit": {"sizes_of_spin_moments_μB": {"Cu": 0.66}}, "without_it_on_the_same_k_points": {"sizes_of_spin_moments_μB": {"Cu": 0.66}}, "list_of_orders": [{"order": "the ground state's order (spins opposed in all of the Cu–Cu pairs at 5.18 Å, half at 5.33 Å, all at 5.65 Å and all at 7.42 Å)", "energy_meV_per_magnetic_atom": -2.3}, {"order": "spins opposed in none of the Cu–Cu pairs at 5.18 Å, half at 5.33 Å, all at 5.65 Å and all at 7.42 Å", "energy_meV_per_magnetic_atom": -2.1}, {"order": "spins opposed in all of the Cu–Cu pairs at 5.18 Å, half at 5.33 Å, none at 5.65 Å and all at 7.42 Å", "energy_meV_per_magnetic_atom": -2.0}, {"order": "spins opposed in none of the Cu–Cu pairs at 5.18 Å, all at 5.33 Å, none at 5.65 Å and none at 7.42 Å", "energy_meV_per_magnetic_atom": -1.7}, {"order": "parallel spins", "energy_meV_per_magnetic_atom": 0}]}, "structure": {"cell": {"a": 5.654, "b": 7.418, "c": 5.178}, "sites": [["Cu", "2a", 0, 0, 0], ["Ta", "4d", 0, 0.2534, 0.4224], ["O", "2a", 0, 0, 0.5693], ["O", "2b", 0, 0.5, 0.3099], ["O", "8e", 0.2247, 0.1853, 0.1301]], "relaxed_in": "r²SCAN", "starting_structure": "a calculated one from the Materials Project"}, "ground_state": {"method": "r²SCAN", "program": "dft", "energy_above_hull_meV_per_atom": 69}, "notes_on_the_results": {"notes": ["By their coarse meshes of k-points, the list's energies can be several meV off.", "Another structure of this formula, one from OQMD in space group Pmmm, lies 67 meV per atom below the crystal.", "Another structure of this formula, one from the Materials Project in space group P4_2/mnm, lies 29 meV per atom below the crystal.", "Spins are opposed in all of the Cu–Cu pairs at 5.18 Å and in half at 5.33 Å. The spins form (111) layers 1.7 Å apart, two up and two down.", "This is the lowest state found from eight collinear starts. The list's distances and energies, per Cu, are from rougher runs with fewer k-points, on the structure relaxed from parallel spins. With the full k-points, and relaxed only where that promised a gain, this state lies 2.3 meV per Cu below parallel spins. Relaxing this order promised next to no gain, so its structure is the one to which the parallel start relaxed. The list leaves out further states, from −1.5 up.", "Without a U, the gap in r²SCAN of a compound with moments on an open d shell can be several times too narrow."]}}